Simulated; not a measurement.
{"series": "Na adatoms on faces of Ta", "what_changes": "the face", "about": "These values are gathered from the members' own records, and the series may have further members that aren't given here. A pair of members is compared in the methods that have both. The methods disagree on it if two put it in opposite orders, each by more than any stated margin, and it's otherwise too close to tell if one is within that margin. Signs are counted likewise. A percentage is null where the mean size is within the margin. Agreement between methods doesn't show that they're right.", "quantities": [{"quantity": "barrier for hopping, in the easiest direction, in eV", "methods_and_checks": ["Plane-wave PAW in the DFT code. Sites and paths were searched on a learned potential that was corrected to each member's first method, and were converged in every semilocal one, while any hybrid's values are single points. A barrier for hopping is the highest saddle on the lowest route that was found from the adatom's lowest site to a copy of it, less that site's energy. On flat faces, mostly of metals, r²SCAN+rVV10's barriers have a median error of 26% against 87 measurements, which misses our mark of 20%."], "members": [{"member": "Ta(100)", "r²SCAN+rVV10": 0.129, "PBEsol": 0.143, "RPBE": 0.134}, {"member": "Ta(110)", "r²SCAN+rVV10": 0.025, "PBEsol": 0.034, "RPBE": 0.033}], "agreement": {"margin": 0.02, "all methods": {"on_each_member's_sign": {"agree": 2, "disagree": 0}, "on_each_pair's_order": {"agree": 1, "disagree": 0}}, "PBEsol against r²SCAN+rVV10": {"on_each_member's_sign": {"agree": 2, "disagree": 0}, "on_each_pair's_order": {"agree": 1, "disagree": 0}, "mean_difference": 0.0115, "mean_absolute_difference_as_percent_of_the_mean_size": 14.9, "mean_absolute_difference_in_changes_between_members_as_percent_of_their_mean_size": 4.8}, "RPBE against r²SCAN+rVV10": {"on_each_member's_sign": {"agree": 2, "disagree": 0}, "on_each_pair's_order": {"agree": 1, "disagree": 0}, "mean_difference": 0.0065, "mean_absolute_difference_as_percent_of_the_mean_size": 8.4, "mean_absolute_difference_in_changes_between_members_as_percent_of_their_mean_size": 2.9}}}, {"quantity": "adsorption energy, in eV", "methods_and_checks": ["Plane-wave PAW in the DFT code. Sites and paths were searched on a learned potential that was corrected to each member's first method, and were converged in every semilocal one, while any hybrid's values are single points. An adsorption energy is from the clean slab and the free atom, and is negative where the atom binds. Against 26 measured adsorption energies of metal atoms, nearly all on metals, r²SCAN+rVV10's median error is 26% (0.53 eV; always guessing the measured median gives 15%), and it binds too strongly in 21. That misses our mark of 10%."], "members": [{"member": "Ta(100)", "r²SCAN+rVV10": -1.723, "PBEsol": -1.684, "RPBE": -1.436}, {"member": "Ta(110)", "r²SCAN+rVV10": -2.429, "PBEsol": -2.282, "RPBE": -2.014}], "agreement": {"margin": 0.02, "all methods": {"on_each_member's_sign": {"agree": 2, "disagree": 0}, "on_each_pair's_order": {"agree": 1, "disagree": 0}}, "PBEsol against r²SCAN+rVV10": {"on_each_member's_sign": {"agree": 2, "disagree": 0}, "on_each_pair's_order": {"agree": 1, "disagree": 0}, "mean_difference": 0.093, "mean_absolute_difference_as_percent_of_the_mean_size": 4.5, "mean_absolute_difference_in_changes_between_members_as_percent_of_their_mean_size": 15.3}, "RPBE against r²SCAN+rVV10": {"on_each_member's_sign": {"agree": 2, "disagree": 0}, "on_each_pair's_order": {"agree": 1, "disagree": 0}, "mean_difference": 0.351, "mean_absolute_difference_as_percent_of_the_mean_size": 16.9, "mean_absolute_difference_in_changes_between_members_as_percent_of_their_mean_size": 18.1}}}]}